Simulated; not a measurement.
{"formula": "Ba2ZnBiSb", "space_group": "Cmc2_1", "property": "band gap", "method": {"name": "HSE06, without phonons or spin–orbit coupling, but for the values that name the coupling", "program": "dft", "known_error": "In our tests on 56 compounds of Tl, Pb or Bi, HSE06 without spin–orbit coupling missed the measured gap by 0.5 eV on average, and was usually too wide."}, "notes": ["The change that spin–orbit coupling makes to the gap is from HSE06 made self-consistent with it.", "The gap with the coupling is the one to compare with measurement.", "In our tests on 16 gaps under 4 eV, HSE06 with the coupling was 0.2 eV narrower than measured on average, and it can be 1 eV narrower in an ionic crystal.", "The remaining notes are on the crystal's structure and ground state.", "The ground state's two gaps alone don't show whether spin–orbit coupling has inverted the bands."], "caution": "Some of these results are doubtful; see the notes after them.", "values": {"band_gap_eV": 0.56, "gap_type": "direct", "valence_top_at": "Γ", "conduction_bottom_at": "Γ", "least_direct_gap_eV": 0.56, "band_gap_with_spin_orbit_eV": 0.23, "least_direct_gap_with_spin_orbit_eV": 0.23}, "structure": {"cell": {"a": 4.851, "b": 18.226, "c": 8.313}, "sites": [["Ba", "4a", 0, 0.0302, 0], ["Ba", "4a", 0, 0.2066, 0.307], ["Zn", "4a", 0, 0.4148, 0.1421], ["Bi", "4a", 0, 0.1629, 0.7134], ["Sb", "4a", 0, 0.4379, 0.7938]], "relaxed_in": "r²SCAN+rVV10", "starting_structure": "a calculated one from the Open Quantum Materials Database"}, "ground_state": {"method": "r²SCAN+rVV10", "program": "dft", "energy_above_hull_meV_per_atom": 60, "band_gap_eV": 0.36, "band_gap_with_spin_orbit_eV": 0.11, "magnetic_order": "none"}, "notes_on_the_results": {"notes": ["In so narrow a gap the coupling may have inverted the bands, which this calculation doesn't check."]}, "run_times": {"this_property": ["HSE06 single point with band energies, 3 runs (10 atoms): from 28 s (12 k-points, bands at 3 k-points) to 80 s (48 k-points, bands at 2 k-points) on 16 vCPUs (AMD EPYC), summing to 2.4 min.", "HSE06+SOC single point with band energies, 3 runs (10 atoms, 36 k-points): from 4.4 min to 5.7 min (both of those: bands at 5 k-points) on 32 vCPUs, summing to 16 min.", "Together these used 9.0 vCPU-hours."]}}